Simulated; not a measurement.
{"formula": "AgCdAsO4", "space_group": "Fdd2", "property": "band gap", "method": {"name": "HSE06, without phonons or spin–orbit coupling, but for the values that name the coupling", "program": "dft", "known_error": "In our tests on 80 compounds of Cu or Ag, HSE06 missed the measured gap by 0.35 eV on average, and was usually too narrow."}, "notes": ["HSE06's band edges were sought on its k-mesh, at points where the ground state's bands lie at or near their edges, and where its own levels pointed to a narrower gap. So a place that symmetry doesn't fix is usually taken from those bands, and is only rough.", "Coordinates of k are in the reciprocal axes of the conventional cell."], "structure": {"cell": {"a": 6.067, "b": 12.441, "c": 10.112}, "sites": [["Ag", "8a", 0, 0, 0], ["Cd", "8a", 0, 0, 0.3588], ["As", "8a", 0, 0, 0.6712], ["O", "16b", 0.0687, 0.1834, 0.0181], ["O", "16b", 0.1226, 0.3341, 0.8123]], "relaxed_in": "r²SCAN", "starting_structure": "a calculated one, made by putting other elements into a structure from the Materials Project or the Crystallography Open Database and relaxing it with the learned potential PET-OMat"}, "values": {"band_gap_eV": 2.13, "gap_type": "indirect", "valence_top_at": "near k = (0.59, 0.47, 0.02)", "conduction_bottom_at": "Γ", "least_direct_gap_eV": 2.31, "least_direct_gap_at": "Γ", "band_gap_with_spin_orbit_eV": 2.1}, "ground_state": {"method": "r²SCAN", "program": "dft", "energy_above_hull_meV_per_atom": 0, "band_gap_eV": 0.92, "magnetic_order": "none"}, "notes_on_the_results": {"notes": ["The gap with spin–orbit coupling is HSE06's, less the 0.03 eV that the coupling takes from the gap in r²SCAN on this structure."]}, "run_times": {"this_property": ["HSE06 single point with band energies (14 atoms, 105 k-points, bands at 5 k-points): 49 s on 16 vCPUs (Intel Xeon).", "r²SCAN+SOC single point with band energies (14 atoms, 105 k-points, with a search for the band edges over many further k-points): 40 s on 16 vCPUs (AMD EPYC).", "Together these used 24 vCPU-minutes.", "Of these, the runs added for a study of the band edges with spin–orbit coupling (methods run: r²SCAN+SOC) used 11 vCPU-minutes.", "A calculation may also rest on runs that weren't added for it."]}}